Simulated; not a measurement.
{"formula": "C23H13Cl2NO", "space_group": "P-1", "property": "orbital make-up of the electronic states", "method": {"name": "r²SCAN+rVV10, with Löwdin's projections of the states", "program": "our DFT code", "known_error": "In our tests on 61 crystals, our DFT code and VASP agreed within 0.05 eV on a centre and 1 point on a share nine times in ten, but another choice of orbitals often changes a share by 10 to 60% of itself, and typically moves a centre by 0.1 eV, or by 0.3 for an early metal's d and 0.7 for a metal's p."}, "notes": ["Our DFT code projects the states on free atoms' orbitals, made orthogonal by Löwdin's method, and our own script averages over energy, so counts and shares are approximate.", "A shell's centre is the mean energy of the middle 80% of its filled states, over all its element's atoms, and its marks are the means around their 10% and 90% points. Its count includes its share of the bonds, so a formally empty shell has one too.", "Energies are from the valence-band top, and states are counted down to −12 eV. A shell may have gaps between its marks, so its centre is a mean and needn't be a level. Weight in a distant band can pull a mark far out, and the centre too.", "The shares of the highest filled and the lowest empty state are means over any states that are degenerate with them. Those within 0.3 eV can differ, since a flatter band nearby can outweigh that state.", "The rest of the states lies in shells that aren't named, such as most elements' outer s, or in no orbital, as between the atoms."], "caution": "Some of these results are doubtful; see the notes after them.", "structure": {"cell": {"a": 7.816, "b": 8.247, "c": 12.999, "alpha": 92.63, "beta": 103.37, "gamma": 89.88}, "sites": [["C", "2i", 0.0201, 0.0149, 0.2103], ["C", "2i", 0.0807, 0.2187, 0.055], ["C", "2i", 0.0904, 0.8272, 0.9445], ["C", "2i", 0.119, 0.9291, 0.8682], ["C", "2i", 0.1407, 0.4518, 0.3914], ["C", "2i", 0.1691, 0.524, 0.3048], ["C", "2i", 0.1935, 0.0631, 0.2079], ["C", "2i", 0.222, 0.1648, 0.1298], ["C", "2i", 0.2443, 0.2788, 0.5438], ["C", "2i", 0.2527, 0.7321, 0.6412], ["C", "2i", 0.2704, 0.3523, 0.4534], ["C", "2i", 0.2768, 0.7966, 0.5509], ["C", "2i", 0.3303, 0.5013, 0.2726], ["C", "2i", 0.3423, 0.0037, 0.2837], ["C", "2i", 0.3535, 0.5534, 0.7913], ["C", "2i", 0.3631, 0.5743, 0.1839], ["C", "2i", 0.3758, 0.1907, 0.6059], ["C", "2i", 0.3795, 0.6273, 0.701], ["C", "2i", 0.4332, 0.3287, 0.4238], ["C", "2i", 0.4329, 0.7664, 0.5144], ["C", "2i", 0.4616, 0.4012, 0.3323], ["C", "2i", 0.4616, 0.8316, 0.4209], ["C", "2i", 0.4806, 0.4523, 0.8474], ["H", "2i", 0.0178, 0.4694, 0.4153], ["H", "2i", 0.0699, 0.6011, 0.2591], ["H", "2i", 0.1121, 0.8929, 0.3286], ["H", "2i", 0.1204, 0.2952, 0.567], ["H", "2i", 0.1351, 0.7601, 0.669], ["H", "2i", 0.2014, 0.7869, 1.0037], ["H", "2i", 0.1785, 0.8763, 0.5074], ["H", "2i", 0.232, 0.5761, 0.8163], ["H", "2i", 0.262, 0.6508, 0.1397], ["H", "2i", 0.3549, 0.2002, 0.1285], ["H", "2i", 0.3533, 0.1436, 0.6781], ["H", "2i", 0.4725, 0.043, 0.277], ["H", "2i", 0.4576, 0.3945, 0.9163], ["O", "2i", 0.0101, 0.0807, 0.7162], ["N", "2i", 0.3208, 0.9068, 0.3552], ["Cl", "2i", 0.116, 0.3402, 0.9564], ["Cl", "2i", 0.3309, 0.9925, 0.8722]], "relaxed_in": "r²SCAN+rVV10", "starting_structure": "a measured one from the Crystallography Open Database"}, "values": {"filled_shells": {"C 2p": {"electrons_per_atom": 2.7, "centre_eV": -5.38, "lower_mark_eV": -9.9, "upper_mark_eV": -1.5}, "H 1s": {"electrons_per_atom": 0.7, "centre_eV": -6.52, "lower_mark_eV": -10.4, "upper_mark_eV": -3.6}, "O 2p": {"electrons_per_atom": 4.6, "centre_eV": -5.45, "lower_mark_eV": -9.7, "upper_mark_eV": -1.7}, "N 2p": {"electrons_per_atom": 3.5, "centre_eV": -4.7, "lower_mark_eV": -9.6, "upper_mark_eV": -1.6}, "Cl 3p": {"electrons_per_atom": 5.1, "centre_eV": -3.98, "lower_mark_eV": -7.3, "upper_mark_eV": -2.2}}, "shares_within_0.3_eV_of_the_valence_band_top_percent": {"C 2p": 93, "N 2p": 2, "O 2p": 2, "Cl 3p": 1, "the rest": 1}, "shares_within_0.3_eV_of_the_conduction_band_bottom_percent": {"C 2p": 84, "N 2p": 10, "O 2p": 2, "the rest": 3}, "shares_of_the_highest_filled_state_percent": {"C 2p": 95, "O 2p": 2, "N 2p": 1, "Cl 3p": 1, "the rest": 1}, "shares_of_the_lowest_empty_state_percent": {"C 2p": 83, "N 2p": 11, "O 2p": 2, "the rest": 3}}, "ground_state": {"method": "r²SCAN+rVV10", "program": "our DFT code", "energy_above_hull_meV_per_atom": 227, "magnetic_order": "none"}, "notes_on_the_results": {"notes": ["What a shell has below the lowest energy that is counted, as in the 2s bands of N, O and F, is left out, so its count can be short. That limit may run through a band here, so the marks and centres of H 1s may depend on it.", "The remaining notes are on the crystal's structure and ground state.", "In our tests on crystals of molecules, so narrow a gap in r²SCAN+rVV10 was typically 25 to 40% narrower than HSE06's, which may itself be too narrow."]}, "run_times": {"this_property": ["Our DFT code, r²SCAN+rVV10 single point with density of states (80 atoms, 36 k-points, 280-point k-mesh for the density of states): 4.3 min on 16 vCPUs (AMD EPYC)."]}}